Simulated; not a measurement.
{"formula": "GdBrCl2", "space_group": "C2/m", "property": "altermagnetism and spin splitting", "method": {"name": "r²SCAN+rVV10", "program": "dft", "known_error": "Its classing of a given order agreed with a second analysis for all 137 antiferromagnets in our tests, so it is as sure as the calculated order and structure."}, "notes": ["The remaining notes are on the crystal's structure and ground state.", "The gap of a halide in r²SCAN+rVV10 is typically 25 to 35% too narrow, by our tests.", "r²SCAN+rVV10 can choose the wrong magnetic order, or give one to a crystal that really has none."], "caution": "The crystal's structure or ground state is in some doubt; see the notes after the results.", "structure": {"cell": {"a": 6.923, "b": 12.408, "c": 6.402, "beta": 109.93}, "sites": [["Gd", "4g", 0, 0.1672, 0], ["Br", "4i", 0.2332, 0, 0.2689], ["Cl", "8j", 0.244, 0.1829, 0.7554]], "relaxed_in": "r²SCAN+rVV10", "starting_structure": "a calculated one from the Open Quantum Materials Database"}, "values": {"is_altermagnet": false, "largest_spin_moment_within_a_sphere_μB": 6.95}, "ground_state": {"method": "r²SCAN+rVV10", "program": "dft", "energy_above_hull_meV_per_atom": 52, "magnetic_order": "antiferromagnetic"}, "notes_on_the_results": {"notes": ["In the calculated order, spins are opposed in all of the Gd–Gd pairs at 4.03 Å and in all at 4.15 Å. The real crystal's pattern can be another.", "It isn't an altermagnet, since an inversion takes one spin's atoms to the other's, which makes the two spins' bands the same at every k-point. None of the orders that were searched is one.", "The remaining notes are on the crystal's structure and ground state.", "Another structure of this formula, one built by analogy with a form of PrBrCl₂, in space group Pm, lies 41 meV per atom below the crystal."]}}